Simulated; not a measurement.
{"formula": "MgAl2O4", "space_group": "Fd-3m", "property": "an insulator's quasiparticle gap, with spin–orbit coupling", "method": {"name": "G₀W₀ with spin–orbit coupling, starting from the crystal as relaxed in r²SCAN", "program": "dft", "run_in": "G₀W₀ from r²SCAN", "as_run": ["G₀W₀ from r²SCAN, by the DFT code, on the structure that r²SCAN relaxed in the DFT code, with the screening's full dependence on frequency and without phonons."], "in_general": "One step of many-body perturbation theory corrects the band edges, usually r²SCAN's. With elements beyond Ni, each then moves as spin–orbit coupling moves it in r²SCAN. Excitons and phonons are left out. On 23 heavy-atom crystals it missed measured gaps by 0.2 eV on average and 0.9 at worst, mostly too wide. Beyond those, CsF's was 0.8 too narrow. Copper's filled d levels make gaps about 1 eV too narrow, probably partly because our basis is incomplete. The DFT code calculates the quasiparticle levels, and r²SCAN's with and without the coupling. Our own scripts extrapolate the first in plane waves and k-points, interpolate them onto the crystal's denser bands, and add the coupling's effect.", "caveats": ["No parameter was fitted to measurement, but r²SCAN is G₀W₀'s usual start here because it came nearest to measured gaps in tests, which may have included this crystal."]}, "notes": ["G₀W₀ from r²SCAN, by the DFT code, on the structure that r²SCAN relaxed in the DFT code, with the screening's full dependence on frequency and without phonons."], "structure": {"origin_choice": 2, "cell": {"a": 8.084}, "sites": [["Mg", "8a", 0.125, 0.125, 0.125], ["Al", "16d", 0.5, 0.5, 0.5], ["O", "32e", 0.2636, 0.2636, 0.2636]], "relaxed_in": "r²SCAN", "starting_structure": "a measured one from the Crystallography Open Database"}, "values": {"band_gap_by_G₀W₀_in_eV": 8.74, "least_direct_gap_by_G₀W₀_in_eV": 8.74, "excess_of_the_least_direct_gap_over_the_band_gap_by_G₀W₀_in_eV": 0}, "notes_on_the_results": {"notes": ["Band gap by G₀W₀: 8.74 eV, direct, at Γ. Other k-points, in another valley or along a flat band, lie so near an edge in energy that whether the gap is direct is too close to tell. Taken at face value, the valence band is about as high at a point near k = (0.24, 0.24, 0.05) as at Γ. In r²SCAN the valence-band top is at a point near k = (0.24, 0.24, 0.05), where G₀W₀'s band is too near its own top to tell which is higher. Here k is in the reciprocal axes of the conventional cell. No atom is heavy enough for spin–orbit coupling to matter, so it wasn't calculated.", "In r²SCAN, G₀W₀'s two edge states lie 6.21 eV apart. With bare exact exchange in place of r²SCAN's exchange and correlation they would lie 15.8 eV apart, so screening takes back 7.1 eV. The quasiparticles' weights Z are 0.82 at the top and 0.87 at the bottom.", "Convergence: 64 k-points, with the screening and the empty bands cut off at 100 eV, give an unconverged 8.20 eV. Extrapolating the mesh, from 16 and 64 points, changes that by −0.01 eV. Extrapolating the basis, by runs with harder PAW files and cutoffs of up to 400 eV on a coarser mesh, and by a remainder that is fitted to higher cutoffs in small cells, changes it by +0.56 eV. The numerical error is about ±0.07 eV, mostly from the basis."], "on_the_method": {"caveats": ["The numerical error is about ±0.07 eV, mostly from the basis."], "uncertainty_of_the_calculation": {"band gap": "0.07 eV"}}}, "run_times": {"this_calculation": ["G₀W₀@r²SCAN quasiparticle energies with their ground state, 5 runs (14 atoms): from 8 s (4 k-points, 340 bands, 100 eV screening cutoff) to 2.0 min (4 k-points, 1,313 bands, 260 eV screening cutoff) on 4 vCPUs (Intel Xeon), summing to 4.2 min.", "G₀W₀@r²SCAN quasiparticle energies with their ground state (14 atoms, 4 k-points, 2,455 bands, 400 eV screening cutoff): 3.4 min on 16 vCPUs (Intel Xeon).", "r²SCAN single point with band energies (14 atoms, 4×4×4 k-mesh, bands at 4 k-points): 2 s on 4 vCPUs (Intel Xeon).", "Together these used 71 vCPU-minutes."]}}